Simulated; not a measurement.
{"formula": "Ba2CaAl", "space_group": "Imm2", "property": "relaxed structure and formation energy", "method": {"name": "r²SCAN", "program": "dft", "known_error": "On alloys and other crystals with few anions or none in our tests, it missed measured formation enthalpies by 0.05 eV per atom and volumes by 1.5% on average. Its competing phases and elements may have used any of our builds. Put on one zero, their energies agreed within 0.13 meV per atom in nine of ten, but about one magnetic run in fifty ended in another state."}, "notes": ["A learned potential took the relaxation's first steps, and DFT finished it. No distortion of lower symmetry was looked for, except any that an order of spins or orbitals brings, so the crystal may be unstable against one.", "The hull is built from a list of measured and predicted phases of these elements, in the same method. Most of those were relaxed by a learned potential and then loosely by DFT, which in a few left the potential's cell as it was.", "The states at the Fermi level are averaged over about 0.1 eV.", "A label such as Ba1 counts that element's sites, in the structure's order.", "The formation energy is relative to bcc Ba, fcc Ca and fcc Al.", "Our list of phases has no other structure of this formula, so none was compared."], "caution": "Some of these results are doubtful; see the notes after them.", "structure": {"cell": {"a": 4.134, "b": 6.265, "c": 13.734}, "sites": [["Ba", "2a", 0, 0, 0], ["Ba", "2b", 0, 0.5, 0.1902], ["Ca", "2a", 0, 0, 0.3803], ["Al", "2b", 0, 0.5, 0.7063]], "relaxed_in": "r²SCAN", "before_relaxation": {"source": "a calculated one from the Alexandria database", "space_group": "Imm2", "cell": {"a": 4.108, "b": 6.302, "c": 13.399}, "sites": [["Ba", "2a", 0, 0, 0], ["Ba", "2b", 0, 0.5, 0.1925], ["Ca", "2a", 0, 0, 0.3894], ["Al", "2b", 0, 0.5, 0.7109]]}}, "values": {"formation_energy_eV_per_atom": -0.07, "energy_above_hull_meV_per_atom": 76, "cohesive_energy_eV_per_atom": 2.51, "band_gap_eV": 0.0, "states_at_fermi_level_per_eV_per_atom": 0.6, "unenhanced_sommerfeld_coefficient_mJ_per_K2_per_mol_of_atoms": 1.41, "density_g_per_cm3": 3.19, "volume_Å3_per_atom": 44.46, "magnetic_order": "ferrimagnetic", "kind_of_order_is_decided_in_this_method": false, "net_moment_μB_per_formula_unit": 0.04, "dimensions_of_bonding": 3, "is_polar": true, "nearest_neighbours_Å": {"Ca–Al": 3.16, "Ba–Al": 3.51}, "neighbours": {"Ba1": "2 Al at 3.51 Å (72° apart), 6 Ba (2 at 4.08, 2 at 4.13 and 2 at 4.73 Å) and 4 Ca at 4.10 Å", "Ba2": "4 Al at 3.76 Å, 4 Ca (2 at 4.08 and 2 at 4.73 Å) and 6 Ba (2 at 4.08, 2 at 4.13 and 2 at 4.73 Å)", "Ca": "2 Al at 3.16 Å (82° apart), 8 Ba (2 at 4.08, 4 at 4.10 and 2 at 4.73 Å) and 2 Ca at 4.13 Å", "Al": "2 Ca at 3.16 Å (82° apart) and 6 Ba (2 at 3.51 and 4 at 3.76 Å)"}, "energy_above_that_mixture_meV_per_atom": 76}, "notes_on_the_results": {"notes": ["The magnetic order is undecided, since the lowest states are too close to rank with confidence. DFT often gives a metal weak moments that the real one lacks, so this one's may not be real."]}, "run_times": {"relaxation_and_ground_state": ["The learned potential PET-MAD, first guess at the structure, which DFT may not use (4 atoms): 13 s on 4 vCPUs (AMD EPYC).", "r²SCAN single point, 8 runs: from 8 s (4 atoms, 200 k-points, light settings) to 57 s (8 atoms, 100 k-points, spin-polarised, light settings) on 4 vCPUs (Intel Xeon), summing to 4.1 min.", "r²SCAN single point, 2 runs (8 atoms, 120 k-points, spin-polarised, light settings): 14 to 20 s each on 16 vCPUs (Intel Xeon).", "r²SCAN relaxation (4 atoms, 240 k-points, 6 steps): 27 s on 4 vCPUs (Intel Xeon).", "r²SCAN relaxation, 5 runs: from 22 s (4 atoms, 240 k-points, spin-polarised, 5 steps) to 3.7 min (8 atoms, 784 k-points, spin-polarised, 4 steps) on 16 vCPUs (Intel Xeon), summing to 8.8 min.", "r²SCAN single point with band energies (4 atoms, 1,568 k-points, bands at 210 k-points, spin-polarised): 64 s on 16 vCPUs (Intel Xeon).", "Together these used 3.1 vCPU-hours."]}}